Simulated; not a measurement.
{"formula": "C17H14CoN2O4", "space_group": "P-1", "property": "orbital make-up of the electronic states", "method": {"name": "r²SCAN+rVV10, with Löwdin's projections of the states", "program": "our DFT code", "known_error": "In our tests on 61 crystals, our DFT code and VASP agreed within 0.05 eV on a centre and 1 point on a share nine times in ten, but another choice of orbitals often changes a share by 10 to 60% of itself, and typically moves a centre by 0.1 eV, or by 0.3 for an early metal's d and 0.7 for a metal's p."}, "notes": ["Our DFT code projects the states on free atoms' orbitals, made orthogonal by Löwdin's method, and our own script averages over energy, so counts and shares are approximate.", "A shell's centre is the mean energy of the middle 80% of its filled states, over all its element's atoms, and its marks are the means around their 10% and 90% points. Its count includes its share of the bonds, so a formally empty shell has one too.", "Energies are from the valence-band top, and states are counted down to −12 eV. A shell may have gaps between its marks, so its centre is a mean and needn't be a level. Weight in a distant band can pull a mark far out, and the centre too.", "The shares of the highest filled and the lowest empty state are means over any states that are degenerate with them. Those within 0.3 eV can differ, since a flatter band nearby can outweigh that state.", "The rest of the states lies in shells that aren't named, such as most elements' outer s, or in no orbital, as between the atoms. Most metals' empty p shells aren't projected on, so their neighbours' counts and shares take in part of that weight.", "The remaining notes are on the crystal's structure and ground state.", "Without a U, the gap in r²SCAN+rVV10 of a compound with moments on an open d shell can be several times too narrow.", "r²SCAN+rVV10 can choose the wrong magnetic order, or give one to a crystal that really has none."], "caution": "Some of these results are doubtful; see the notes after them.", "values": {"filled_shells": {"N 2p": {"electrons_per_atom": 3.6, "centre_eV": -5.48, "lower_mark_eV": -10.5, "upper_mark_eV": -2.2}, "H 1s": {"electrons_per_atom": 0.7, "centre_eV": -6.18, "lower_mark_eV": -9.9, "upper_mark_eV": -4.1}, "Co 3d": {"electrons_per_atom": 7.2, "centre_eV": -1.89, "lower_mark_eV": -4.6, "upper_mark_eV": -0.1}, "C 2p": {"electrons_per_atom": 2.6, "centre_eV": -5.84, "lower_mark_eV": -9.7, "upper_mark_eV": -2.4}, "O 2p": {"electrons_per_atom": 4.7, "centre_eV": -4.23, "lower_mark_eV": -7.8, "upper_mark_eV": -1.7}}, "shares_within_0.3_eV_of_the_valence_band_top_percent": {"Co 3d": 87, "C 2p": 6, "O 2p": 5, "N 2p": 1, "the rest": 2}, "shares_within_0.3_eV_of_the_conduction_band_bottom_percent": {"C 2p": 53, "Co 3d": 25, "N 2p": 15, "H 1s": 2, "O 2p": 1, "the rest": 3}, "shares_of_the_highest_filled_state_percent": {"Co 3d": 80, "C 2p": 11, "O 2p": 7, "N 2p": 1, "H 1s": 1, "the rest": 1}, "shares_of_the_lowest_empty_state_percent": {"C 2p": 66, "Co 3d": 14, "N 2p": 13, "H 1s": 4, "O 2p": 1, "the rest": 3}, "other_spins_edge_below_the_valence_band_top_eV": 0.52, "other_spins_edge_above_the_conduction_band_bottom_eV": 0.04, "top_and_bottom_have_opposite_spins": false}, "structure": {"cell": {"a": 6.745, "b": 9.352, "c": 10.883, "alpha": 87.63, "beta": 89.48, "gamma": 88.82}, "sites": [["N", "2i", 0.231, 0.1687, 0.4032], ["N", "2i", 0.2451, 0.0718, 0.178], ["H", "2i", 0.1185, 0.224, 0.9883], ["H", "2i", 0.105, 0.4042, 0.603], ["H", "2i", 0.1442, 0.4314, 0.4418], ["H", "2i", 0.1474, 0.0854, 0.8827], ["H", "2i", 0.2249, 0.1807, 0.7095], ["H", "2i", 0.2586, 0.9147, 0.6941], ["H", "2i", 0.2824, 0.4815, 0.9437], ["H", "2i", 0.293, 0.407, 0.7974], ["H", "2i", 0.2687, 0.8492, 0.9441], ["H", "2i", 0.2968, 0.7059, 0.5566], ["H", "2i", 0.2998, 0.6677, 0.1154], ["H", "2i", 0.3088, 0.6151, 0.3452], ["H", "2i", 0.3475, 0.4257, 0.5431], ["H", "2i", 0.3559, 0.181, 0.931], ["Co", "2i", 0.2171, 0.2813, 0.2354], ["C", "2i", 0.0975, 0.587, 0.8094], ["C", "2i", 0.2026, 0.38, 0.5258], ["C", "2i", 0.2226, 0.2223, 0.5146], ["C", "2i", 0.2144, 0.1359, 0.9602], ["C", "2i", 0.2334, 0.1319, 0.6211], ["C", "2i", 0.2528, 0.9862, 0.6129], ["C", "2i", 0.2444, 0.0275, 0.0631], ["C", "2i", 0.2507, 0.0249, 0.3935], ["C", "2i", 0.262, 0.9278, 0.4957], ["C", "2i", 0.2873, 0.5077, 0.8448], ["C", "2i", 0.2591, 0.973, 0.2722], ["C", "2i", 0.268, 0.8816, 0.0386], ["C", "2i", 0.2781, 0.8245, 0.2555], ["C", "2i", 0.285, 0.7805, 0.1335], ["C", "2i", 0.2829, 0.7783, 0.4765], ["C", "2i", 0.2907, 0.7285, 0.3605], ["C", "2i", 0.4691, 0.5931, 0.8125], ["O", "2i", 0.0597, 0.482, 0.2033], ["O", "2i", 0.0953, 0.7222, 0.7949], ["O", "2i", 0.4398, 0.3432, 0.1053], ["O", "2i", 0.469, 0.3998, 0.2973]], "relaxed_in": "r²SCAN+rVV10", "starting_structure": "a measured one from the Crystallography Open Database"}, "ground_state": {"method": "r²SCAN+rVV10", "program": "our DFT code", "energy_above_hull_meV_per_atom": 151, "magnetic_order": "ferromagnetic", "kind_of_order_is_decided_in_this_method": false}, "notes_on_the_results": {"notes": ["What a shell has below the lowest energy that is counted, as in the 2s bands of N, O and F, is left out, so its count can be short. That limit may run through a band here, so the marks and centres of N 2p may depend on it.", "The remaining notes are on the crystal's structure and ground state.", "Its volume ends 6% smaller than in the measured structure from which it began. The calculation leaves out thermal and zero-point expansion.", "The magnetic order is undecided, since the lowest states are too close to rank with confidence."]}, "run_times": {"this_property": ["Our DFT code, r²SCAN+rVV10 single point with density of states (76 atoms, 36 k-points, 270-point k-mesh for the density of states, spin-polarised): 7.8 min on 16 vCPUs (AMD EPYC)."]}}